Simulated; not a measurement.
{"formula": "Ba2InBi3", "space_group": "Pnma", "property": "relaxed structure and formation energy", "method": {"name": "r²SCAN+rVV10", "program": "dft"}, "notes": ["The hull is built from a list of measured and predicted phases of these elements, in the same method. Most of those were relaxed by a learned potential and then loosely by DFT, which in a few left the potential's cell as it was.", "Without spin–orbit coupling, which lowers free atoms of Tl, Pb, Bi and Po, the cohesive energy is too high.", "The states at the Fermi level are averaged over about 0.1 eV.", "A label such as Ba1 counts that element's sites, in the structure's order.", "The formation energy is relative to bcc Ba, fcc In and rhombohedral Bi.", "Our list of phases has no other structure of this formula, so none was compared."], "structure": {"cell": {"a": 7.936, "b": 5.083, "c": 21.924}, "sites": [["Ba", "4c", 0.1667, 0.25, 0.2132], ["Ba", "4c", 0.1814, 0.25, 0.4275], ["In", "4c", 0.4824, 0.25, 0.5621], ["Bi", "4c", 0.032, 0.25, 0.6534], ["Bi", "4c", 0.1562, 0.25, 0.815], ["Bi", "4c", 0.2221, 0.25, 0.0491]], "relaxed_in": "r²SCAN+rVV10", "before_relaxation": {"source": "a calculated one from the Alexandria database", "space_group": "Pnma", "cell": {"a": 8.129, "b": 5.148, "c": 21.907}, "sites": [["Ba", "4c", 0.1494, 0.25, 0.2144], ["Ba", "4c", 0.1797, 0.25, 0.4297], ["In", "4c", 0.4858, 0.25, 0.5622], ["Bi", "4c", 0.0458, 0.25, 0.6512], ["Bi", "4c", 0.1704, 0.25, 0.8142], ["Bi", "4c", 0.2234, 0.25, 0.0531]]}}, "values": {"formation_energy_eV_per_atom": -0.799, "energy_above_hull_meV_per_atom": 20, "cohesive_energy_eV_per_atom": 3.26, "band_gap_eV": 0.0, "states_at_fermi_level_per_eV_per_atom": 0.27, "unenhanced_sommerfeld_coefficient_mJ_per_K2_per_mol_of_atoms": 0.63, "density_g_per_cm3": 7.63, "volume_Å3_per_atom": 36.85, "magnetic_order": "none", "formation_energy_with_spin_orbit_eV_per_atom": -0.805, "band_gap_with_spin_orbit_eV": 0.0, "states_at_fermi_level_with_spin_orbit_per_eV_per_atom": 0.29, "dimensions_of_bonding": 3, "is_polar": false, "nearest_neighbours_Å": {"In–Bi": 3.03, "Bi–Bi": 3.06, "Ba–Bi": 3.53}, "neighbours": {"Ba1": "9 Bi (7 at 3.62 to 3.73 and 2 at 4.18 Å) and 2 Ba at 4.28 Å", "Ba2": "7 Bi at 3.53 to 3.77 Å and 3 In (2 at 3.69 and 1 at 3.80 Å) [1 more Bi at 4.32 Å]", "In": "4 Bi (3 at 3.03 and 1 at 3.09 Å), 3 Ba (2 at 3.69 and 1 at 3.80 Å) and 2 In at 3.74 Å", "Bi1": "1 Bi at 3.06 Å, 6 Ba (2 at 3.53, 2 at 3.73 and 2 at 4.18 Å) and 1 In at 4.10 Å [3 more Bi at 3.68 to 3.94 Å]", "Bi2": "1 In at 3.03 Å, 1 Bi at 3.06 Å (In–Bi–Bi 104°) and 6 Ba (4 at 3.66 and 2 at 3.77 Å) [1 more Bi at 3.68 Å]", "Bi3": "3 In (2 at 3.03 and 1 at 3.09 Å) and 4 Ba (1 at 3.62, 1 at 3.68 and 2 at 3.76 Å) [1 more Ba at 4.32 Å]"}, "lowest_mixture_of_other_formulas": [{"formula": "Ba5In2Bi6", "space_group": "Pbam", "share_of_atoms": 0.542, "formation_energy_eV_per_atom": -0.927, "structure_is_by_analogy": true}, {"formula": "BaBi2", "space_group": "P2_1/m", "share_of_atoms": 0.25, "formation_energy_eV_per_atom": -0.817, "structure_is_by_analogy": true}, {"formula": "BaIn2Bi2", "space_group": "P2_1/m", "share_of_atoms": 0.208, "formation_energy_eV_per_atom": -0.538, "structure_is_by_analogy": true}], "energy_above_that_mixture_meV_per_atom": 20}, "notes_on_the_results": {"notes": ["DFT reaches this structure both by itself and after a learned potential has taken the relaxation's first steps. No distortion of lower symmetry was looked for, except any that an order of spins or orbitals brings, so the crystal may be unstable against one.", "The values with spin–orbit coupling rest on a further run, with no atom moved. All the others leave it out. The coupling's change in the states at the Fermi level is only rough, above all near a band's edge, since its tetrahedra aren't corrected for the bands' curvature.", "The relaxed crystal is itself among the listed phases, one from Alexandria.", "No lower state came from starting with parallel or opposed spins."], "on_the_method": {"known_error": "On compounds with a large volume per atom in our tests, it missed measured formation enthalpies by 0.06 eV per atom and volumes by 1.7% on average. Its competing phases and elements may have used any of our builds. Put on one zero, their energies agreed within 0.13 meV per atom in nine of ten, but about one magnetic run in fifty ended in another state."}}, "run_times": {"relaxation_and_ground_state": ["The learned potential PET-MAD, first guess at the structure, which DFT may not use (24 atoms): 22 s on 4 vCPUs (AMD EPYC).", "r²SCAN+rVV10 single point, 10 runs: from 8 s (24 atoms, 15 k-points, spin-polarised) to 59 s (24 atoms, 48 k-points, spin-polarised, light settings) on 16 vCPUs, summing to 4.2 min.", "r²SCAN+rVV10 relaxation, 3 runs (24 atoms): from 19 s (16 k-points, 7 steps) to 78 s (48 k-points, 9 steps) on 16 vCPUs, summing to 2.1 min.", "r²SCAN+rVV10 single point with band energies (24 atoms, 48 k-points, bands at 63 k-points): 23 s on 16 vCPUs (AMD EPYC).", "r²SCAN+rVV10 single point with density of states (24 atoms, 24 k-points, 192-point k-mesh for the density of states): 43 s on 16 vCPUs (Intel Xeon).", "r²SCAN+rVV10+SOC single point with density of states (24 atoms, 24 k-points, 192-point k-mesh for the density of states): 94 s on 16 vCPUs (Intel Xeon).", "Together these used 2.4 vCPU-hours."]}}